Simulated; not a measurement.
{"material": "HfO2 with Gd on 12.5% of the cation sites and compensating vacancies on 3.12% of the O sites, as a (001) film at +2% biaxial strain", "wanted": "its permittivity, stiffness and piezoelectric constants", "series": ["HfO2 with 2n Gd on cation sites and n anion vacancies, in a cell of 32 formula units, as a (001) film at +2% strain: the number n changes", "Fluorite oxides with 4 Gd on cation sites and 2 anion vacancies, in a cell of 32 formula units, as a (001) film at +2% strain: the host changes", "HfO2 with 4 X on cation sites and 2 anion vacancies, in a cell of 32 formula units, as a (001) film at +2% strain: the element X changes", "HfO2 with 4 Gd on cation sites and 2 anion vacancies, in a cell of 32 formula units, as a (001) film: the strain changes"], "method": "Plane-wave PAW DFT in our DFT code, at 0 K, in a neutral periodic cell of 32 formula units, Hf28Gd4O62, with a smooth cutoff centred at 570 eV (510 in HSE06). Structures were searched with the learned potential PET-MAD, and relaxed on the forces of r²SCAN+rVV10. The cations are in one fixed quasi-random arrangement. Vacancies and guest anions are on the lowest sites that a search of each stress-free phase found. The search for the tetragonal phase leans against forms in which Hf and Zr lose their eighth bond, so such a form can lie lower. The film is a bulk cell with no surfaces, whose plane is held at this strain from the same composition's stress-free polar phase (positive is tensile). It can stretch and shear out of that plane. The other phases are clamped to that plane, each in the lowest of the orientations that fit it best. One that wasn't found may last in an orientation that fits less well. The 4f shell of Gd is held in the core. Values in r²SCAN, PBEsol and LDA are each relaxed again in that functional, on its own lattice. Gaps are between the last filled and the first empty level on four k-points that include Γ, after a search for lower electronic states, and HSE06's are on the r²SCAN+rVV10 structures. Optical permittivities and Born charges are by perturbation theory, on k-points that our DFT code refines. The ions' harmonic response, the stiffness and the Berry phases are by finite differences on the k-point (¼, ¼, ¼).", "definitions": "Permittivities are relative and at fixed strain, stiffnesses are at fixed field, and piezoelectric constants are the proper ones. All are those of one domain, with no part from moving walls, hopping defects or a change of phase. Axes 1, 2 and 3 are x, y and z, which lie along or near each cell's a, b and c. In the polar phase a is the long axis, and c points along the polarisation as counted from the fluorite structure. The tetragonal phase has a cell like the fluorite's, and its fourfold axis is that of its largest shift, which is usually a. d33f is along the normal of the film, with the plane across it clamped. A mean is a third of the trace. Stiffnesses are the slopes of the stress in the strained state, and C13 is that of σ3. The effective polar frequency is that at which one vibration with all the Born charges' strength would give the ions' part of the permittivity. The shifts are means along axis 3, for a field or a strain along it, and linearity is tested only there. Coordinations are Hoppe's effective ones.", "known_errors": ["Mean errors of r²SCAN+rVV10 against measurements at room temperature, with marks that were set beforehand: monoclinic and polar fluorites' static permittivity, 17% on 4 values (mark 25%); bulk yttria-stabilised zirconia's static permittivity, 21% on 4 values (mark 20%) and 44% on 1 change with doping, which misses; doped tetragonal and cubic films' static permittivity, 41% on 6 values (mark 25%), which misses; yttria-stabilised zirconia's optical permittivity, 9% on 1 value (mark 10%).", "For HfO2 and its alloys alone, the sizes were off by these amounts: static permittivity −31 to +145% (8 values).", "For ZrO2 and its alloys alone, the sizes were off by these amounts: static permittivity −11 to +27% (6 values); optical permittivity +9% (1 value).", "Laboratories differ by up to about half on these permittivities. Stiffnesses, piezoelectric constants, strained films and uncompensated vacancies weren't checked against measurements.", "Against denser k-meshes, in one or two doped cells, the semilocal permittivities, stiffnesses and e33 moved by 0.2% at most, and the shears' e by under 2%, but the one k-point splits tetragonal HfO2's two equal principal values by up to 6%.", "In 16 polar cells VASP, along our DFT code's patterns of shifts, differed on average by 2.9% in the ions' part of ε33, 3.7% in e33 and 0.6% in C33.", "In 3 doped hafnias, the standard deviation between two or three quasi-random arrangements was 0 to 2% in the monoclinic phase's mean static permittivity, 1 to 5% in the polar one's, 18 to 39% in the tetragonal one's and 7 to 43% in e33.", "In 5 doped zirconias, the standard deviation between two or three quasi-random arrangements was 0 to 1% in the monoclinic phase's mean static permittivity, 1 to 10% in the polar one's, 2 to 7% in the tetragonal one's and 3 to 32% in e33."], "doubts": ["Some of these results are doubtful; see the notes after them."], "phases": {"polar orthorhombic (Pca2₁)": {"mean_static_permittivity": {"r²SCAN+rVV10": 24.3, "PBEsol": 26.2, "LDA": 23.6}, "static_permittivity_normal_to_the_film": {"r²SCAN+rVV10": 27.0, "PBEsol": 29.0, "LDA": 24.5}, "static_permittivity_11_22_33": {"r²SCAN+rVV10": [20.5, 25.5, 27.0], "PBEsol": [21.8, 27.7, 29.0], "LDA": [20.6, 25.6, 24.5]}, "mean_optical_permittivity": {"r²SCAN+rVV10": 4.6, "PBEsol": 4.98, "LDA": 5.02}, "e33_C_per_m2": {"r²SCAN+rVV10": -2.27, "PBEsol": -2.31, "LDA": -1.62}, "e31_C_per_m2": {"r²SCAN+rVV10": -3.5, "PBEsol": -3.71, "LDA": -1.35}, "e32_C_per_m2": {"r²SCAN+rVV10": -2.25, "PBEsol": -2.39, "LDA": -1.24}, "e15_C_per_m2": {"r²SCAN+rVV10": -0.61, "PBEsol": -0.63, "LDA": -0.15}, "e24_C_per_m2": {"r²SCAN+rVV10": 0.39, "PBEsol": 0.41, "LDA": 0.52}, "d33f_pm_per_V": {"r²SCAN+rVV10": -9.23, "PBEsol": -11.13, "LDA": -4.61}, "C11_C22_C33_GPa": {"r²SCAN+rVV10": [169, 316, 328], "PBEsol": [154, 296, 313], "LDA": [300, 356, 347]}, "C23_C13_C12_GPa": {"r²SCAN+rVV10": [91, 49, 35], "PBEsol": [85, 45, 27], "LDA": [119, 107, 108]}, "C44_C55_C66_GPa": {"r²SCAN+rVV10": [77, 40, 91], "PBEsol": [71, 33, 86], "LDA": [77, 63, 96]}, "gap_eV": {"r²SCAN+rVV10": 4.22, "LDA": 3.73, "HSE06": 5.36}, "lattice_constants_A": {"r²SCAN+rVV10": [5.361, 5.166, 5.06], "PBEsol": [5.355, 5.165, 5.055], "LDA": [5.302, 5.124, 5.005]}, "no_value": {"r²SCAN": "It distorted past our own limits for counting it as that phase, or changed its variant. It ended 0.27 Å rms from the pure polar phase, with 5 atoms over 0.7 Å from its sites, and 25% of the way to the monoclinic phase."}, "what_explains_them_in_r²SCAN+rVV10": {"angles_deg": [89.4, 90.6, 90.0], "volume_per_cation_site_A3": 35.03, "density_g_per_cm3": 9.804, "by_element": {"Gd": {"coordination": 6.7, "bond_A": 2.335, "bader_charge_e": 2.21, "mean_born_charge_e": 3.98, "shift_against_O_pm_per_MV_per_cm": 1.09, "shift_against_O_pm_per_percent_of_strain": -2.17}, "Hf": {"coordination": 6.4, "bond_A": 2.133, "bader_charge_e": 2.72, "mean_born_charge_e": 5.13, "shift_against_O_pm_per_MV_per_cm": 1.04, "shift_against_O_pm_per_percent_of_strain": -1.48}, "O": {"coordination": 3.3, "bond_A": 2.147, "bader_charge_e": -1.37, "mean_born_charge_e": -2.58}}, "mean_stress_in_the_plane_GPa": 7.4, "anions'_mean_polar_shift_A": 0.232, "vacancies'_and_guest_anions'_sites": [{"what": "anion vacancy", "bonded_sites": ["Gd", "Hf", "Hf"], "nearest_dopant_A": 2.1, "nearest_vacancy_A": 5.9}, {"what": "anion vacancy", "bonded_sites": ["Hf", "Hf", "Hf"], "nearest_dopant_A": 3.4, "nearest_vacancy_A": 5.9}], "effective_polar_frequency_per_cm": 268, "ions'_part_of_the_permittivity_33": {"linear": 22.5, "between fields of ±1 MV/cm": 22.8}, "with_the_ions_clamped": {"e33_C_per_m2": 0.46, "C33_GPa": 406}, "ions'_part_of_e33_C_per_m2": {"linear": -2.72, "between strains of ±0.5%": -2.79}}}, "tetragonal (P4₂/nmc)": {"orientation": "It has its fourfold axis in the film's plane.", "mean_static_permittivity": {"r²SCAN+rVV10": 23.7, "r²SCAN": 23.8, "PBEsol": 23.9, "LDA": 23.1}, "static_permittivity_normal_to_the_film": {"r²SCAN+rVV10": 26.1, "r²SCAN": 26.0, "PBEsol": 25.6, "LDA": 24.7}, "static_permittivity's_principal_values": {"r²SCAN+rVV10": [18.6, 24.9, 27.6], "r²SCAN": [18.5, 25.2, 27.5], "PBEsol": [19.2, 24.7, 27.8], "LDA": [18.9, 23.3, 27.1]}, "mean_optical_permittivity": {"r²SCAN+rVV10": 4.55, "r²SCAN": 4.52, "PBEsol": 4.91, "LDA": 4.94}, "gap_eV": {"r²SCAN+rVV10": 4.68, "r²SCAN": 4.71, "PBEsol": 4.16, "LDA": 4.12, "HSE06": 5.84}, "lattice_constants_A": {"r²SCAN+rVV10": [5.361, 5.166, 5.079], "r²SCAN": [5.379, 5.179], "PBEsol": [5.355, 5.165, 5.084], "LDA": [5.302, 5.124, 5.034]}, "share_of_Hf_and_Zr_with_eight_bonds_of_those_that_vacancies_allow": {"r²SCAN+rVV10": 0.05, "r²SCAN": 0.0, "PBEsol": 0.0, "LDA": 0.05}, "what_explains_them_in_r²SCAN+rVV10": {"angles_deg": [90.2, 92.7, 90.0], "volume_per_cation_site_A3": 35.13, "density_g_per_cm3": 9.777, "by_element": {"Gd": {"coordination": 6.8, "bond_A": 2.346, "bader_charge_e": 2.21, "mean_born_charge_e": 3.95, "shift_against_O_pm_per_MV_per_cm": 1.03}, "Hf": {"coordination": 6.3, "bond_A": 2.131, "bader_charge_e": 2.72, "mean_born_charge_e": 5.09, "shift_against_O_pm_per_MV_per_cm": 0.92}, "O": {"coordination": 3.3, "bond_A": 2.15, "bader_charge_e": -1.37, "mean_born_charge_e": -2.55}}, "mean_stress_in_the_plane_GPa": 6.8, "anions'_mean_tetragonal_shift_along_a_b_c_A": [0.25, 0.09, 0.04], "vacancies'_and_guest_anions'_sites": [{"what": "anion vacancy", "bonded_sites": ["Hf", "Hf", "Hf", "Hf"], "nearest_dopant_A": 4.2, "nearest_vacancy_A": 6.6}, {"what": "anion vacancy", "bonded_sites": ["Hf", "Hf", "Hf", "Hf"], "nearest_dopant_A": 4.4, "nearest_vacancy_A": 6.6}], "effective_polar_frequency_per_cm": 269, "ions'_part_of_the_permittivity_33": {"linear": 21.5, "between fields of ±1 MV/cm": 21.6}}}, "monoclinic (P2₁/c)": {"orientation": "It has its long axis (when stress-free) in the film's plane and its twofold axis in the film's plane.", "mean_static_permittivity": {"r²SCAN+rVV10": 17.4, "r²SCAN": 17.9, "PBEsol": 18.3, "LDA": 17.4}, "static_permittivity_normal_to_the_film": {"r²SCAN+rVV10": 19.4, "r²SCAN": 19.9, "PBEsol": 20.5, "LDA": 19.5}, "static_permittivity's_principal_values": {"r²SCAN+rVV10": [15.2, 17.6, 19.4], "r²SCAN": [15.6, 18.1, 19.9], "PBEsol": [16.0, 18.4, 20.5], "LDA": [15.1, 17.6, 19.5]}, "mean_optical_permittivity": {"r²SCAN+rVV10": 4.47, "r²SCAN": 4.44, "PBEsol": 4.83, "LDA": 4.86}, "gap_eV": {"r²SCAN+rVV10": 4.2, "r²SCAN": 4.25, "PBEsol": 3.71, "LDA": 3.68, "HSE06": 5.31}, "lattice_constants_A": {"r²SCAN+rVV10": [5.361, 5.166, 5.157], "r²SCAN": [5.379, 5.179, 5.174], "PBEsol": [5.355, 5.165, 5.161], "LDA": [5.302, 5.124, 5.116]}, "what_explains_them_in_r²SCAN+rVV10": {"angles_deg": [89.9, 99.1, 90.0], "volume_per_cation_site_A3": 35.26, "density_g_per_cm3": 9.742, "by_element": {"Gd": {"coordination": 6.6, "bond_A": 2.304, "bader_charge_e": 2.2, "mean_born_charge_e": 3.96, "shift_against_O_pm_per_MV_per_cm": 0.66}, "Hf": {"coordination": 6.5, "bond_A": 2.12, "bader_charge_e": 2.71, "mean_born_charge_e": 5.08, "shift_against_O_pm_per_MV_per_cm": 0.59}, "O": {"coordination": 3.3, "bond_A": 2.135, "bader_charge_e": -1.37, "mean_born_charge_e": -2.55}}, "mean_stress_in_the_plane_GPa": 0.2, "vacancies'_and_guest_anions'_sites": [{"what": "anion vacancy", "bonded_sites": ["Gd", "Hf", "Hf"], "nearest_dopant_A": 2.1}, {"what": "anion vacancy", "bonded_sites": ["Hf", "Hf", "Hf"], "nearest_dopant_A": 3.6}], "effective_polar_frequency_per_cm": 330, "ions'_part_of_the_permittivity_33": {"linear": 14.8, "between fields of ±1 MV/cm": 14.8}}}}, "changes": {"from": "HfO2 with Gd on 12.5% of the cation sites and compensating vacancies on 3.12% of the O sites, as a (001) film at 0% biaxial strain", "the polar phase's static permittivity normal to the film": {"r²SCAN+rVV10": 2.8, "PBEsol": 3.2, "LDA": 0.1, "methods_agree_on_the_sign": "too close to tell"}, "the polar phase's e33, in C/m²": {"r²SCAN+rVV10": -1.4, "PBEsol": -1.53, "LDA": -0.68, "methods_agree_on_the_sign": "yes"}, "the polar phase's d33 with its plane clamped, in pm/V": {"r²SCAN+rVV10": -7.15, "PBEsol": -9.26, "LDA": -2.31, "methods_agree_on_the_sign": "yes"}, "the tetragonal phase's static permittivity normal to the film, with its fourfold axis in the film's plane": {"methods_agree_on_the_sign": "yes", "note": "In at least one method the other case's tetragonal cell is far from its pure phase."}}, "r²SCAN+rVV10_structure_of_the_polar_phase": {"cell_A": [[10.722, 0.0, 0.0], [0.0, 10.333, 0.0], [-0.109, 0.101, 10.119]], "fractional_positions": {"Gd": "0.9908 0.9978 0.9995; 0.7626 0.4848 0.7326; 0.4964 0.4889 0.5034; 0.5125 0.2539 0.2499", "Hf": "0.9829 0.9900 0.5036; 0.0150 0.7548 0.7518; 0.0220 0.7527 0.2439; 0.9821 0.4924 0.9970; 0.9898 0.4948 0.4929; 0.0169 0.2572 0.7505; 0.0212 0.2624 0.2514; 0.7653 0.9936 0.7480; 0.7689 0.9991 0.2551; 0.7426 0.7726 0.0222; 0.7340 0.7574 0.4987; 0.7686 0.4919 0.2470; 0.7347 0.2601 0.9979; 0.7582 0.2559 0.4849; 0.4829 0.9940 0.0008; 0.4687 0.9676 0.4885; 0.4987 0.7671 0.7517; 0.5128 0.7494 0.2408; 0.4828 0.4952 0.0061; 0.5071 0.2611 0.7695; 0.2591 0.9956 0.7502; 0.2627 0.9943 0.2483; 0.2344 0.7560 0.9969; 0.2249 0.7530 0.5031; 0.2658 0.4913 0.7490; 0.2671 0.4915 0.2532; 0.2320 0.2659 0.0070; 0.2365 0.2575 0.5046", "O": "0.8520 0.8519 0.8766; 0.8818 0.8518 0.6288; 0.8536 0.8684 0.3845; 0.8813 0.8548 0.1384; 0.9272 0.5963 0.8226; 0.8243 0.5885 0.5436; 0.9368 0.5915 0.3117; 0.8163 0.5959 0.0634; 0.8702 0.3464 0.8751; 0.8962 0.3556 0.6158; 0.8769 0.3598 0.3682; 0.8881 0.3640 0.1240; 0.9269 0.0933 0.8081; 0.8164 0.0883 0.5755; 0.9289 0.1030 0.3337; 0.8147 0.1063 0.0904; 0.6100 0.8638 0.8822; 0.6196 0.9117 0.6263; 0.5965 0.8633 0.3837; 0.6374 0.9013 0.1340; 0.6075 0.6511 0.6331; 0.6828 0.6539 0.3235; 0.5756 0.6600 0.0683; 0.6068 0.3955 0.8735; 0.6314 0.3227 0.6195; 0.6423 0.3897 0.3728; 0.6403 0.3976 0.1171; 0.6759 0.1487 0.8244; 0.6706 0.1304 0.3576; 0.5693 0.1582 0.0561; 0.3576 0.8640 0.8751; 0.3746 0.8498 0.6245; 0.3502 0.8508 0.3768; 0.3908 0.8608 0.1248; 0.4374 0.5985 0.8313; 0.3193 0.5985 0.5828; 0.4315 0.5916 0.3138; 0.3218 0.5996 0.0760; 0.3640 0.3621 0.8799; 0.3829 0.3473 0.6363; 0.3580 0.3585 0.3809; 0.3756 0.3674 0.1230; 0.4302 0.0880 0.8224; 0.3324 0.0935 0.5773; 0.4253 0.0737 0.3279; 0.3222 0.0968 0.0768; 0.1171 0.8830 0.8672; 0.1331 0.8940 0.6217; 0.1027 0.8891 0.3738; 0.1465 0.8818 0.1277; 0.1820 0.6516 0.8233; 0.0660 0.6569 0.5766; 0.1794 0.6522 0.3295; 0.0674 0.6596 0.0676; 0.1143 0.3911 0.8767; 0.1399 0.3924 0.6264; 0.1181 0.3901 0.3768; 0.1344 0.4032 0.1270; 0.1794 0.1540 0.8323; 0.0742 0.1535 0.5777; 0.1828 0.1549 0.3294; 0.0785 0.1710 0.0849"}}, "notes_on_the_results": {"doubts": ["The polar phase's softest strain has a modulus of 34 GPa in r²SCAN+rVV10, 27 GPa in PBEsol and 58 GPa in LDA, so the constants d that involve it are uncertain.", "In every method the tetragonal cell has distorted with the cell's own period, and only 0 to 5% of the Hf and Zr that could have eight bonds keep them. That can halve its permittivity."]}, "run_times": ["one phase's search with PET-MAD, and its r²SCAN+rVV10 relaxations in our DFT code, 3 runs (94 atoms): 1,795 to 2,089 s each on 4 vCPUs (AMD EPYC).", "one phase's search with PET-MAD, and its r²SCAN+rVV10 relaxations in our DFT code, 3 runs (94 atoms): 2,365 to 3,696 s each on 8 vCPUs (AMD EPYC).", "one phase's r²SCAN+rVV10 relaxations in our DFT code as a clamped film, with starts and steps from PET-MAD, 3 runs (94 atoms): 216 to 961 s each on 8 vCPUs (Intel Xeon).", "r²SCAN+rVV10 relaxations and responses to fields and strains, for 3 phases, in our DFT code (94 atoms): 3,254 s on 16 vCPUs (AMD EPYC).", "the phases relaxed again in r²SCAN, in our DFT code, with steps from PET-MAD (94 atoms): 496 s on 8 vCPUs (Intel Xeon).", "r²SCAN relaxations and responses to fields and strains, for 2 phases, in our DFT code (94 atoms): 1,565 s on 16 vCPUs (AMD EPYC).", "the phases relaxed again in PBEsol, in our DFT code, with steps from PET-MAD (94 atoms): 306 s on 8 vCPUs (Intel Xeon).", "PBEsol relaxations and responses to fields and strains, for 3 phases, in our DFT code (94 atoms): 8,702 s on 16 vCPUs (Intel Xeon).", "the phases relaxed again in LDA, in our DFT code, with steps from PET-MAD (94 atoms): 193 s on 8 vCPUs (Intel Xeon).", "LDA relaxations and responses to fields and strains, for 3 phases, in our DFT code (94 atoms): 1,731 s on 16 vCPUs (Intel Xeon).", "HSE06 single points in our DFT code, with a search for lower electronic states (94 atoms): 33 s on one H100."]}